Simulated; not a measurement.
{"material": "amorphous Dy₂Ti₂O₇ on Ge₇Sn", "family": "amorphous insulators on silicon, germanium and other cubic channels", "design": {"channel": "Ge7Sn", "host": "Dy", "guest": "Ti", "share": 0.5, "nitrogen": 0}, "what": "band alignment of amorphous Dy₂Ti₂O₇ and Ge₇Sn(001), as the mean of 10 stacks", "method": "A stack is periodic, with two abrupt interfaces on Ge₇Sn(001), and has no native oxide, interlayer, hydrogen or fixed charge. The insulator has just enough extra anions to take the electrons of the faces' cut bonds. The channel is an unstrained, ordered cell of eight atoms, and not a random alloy. The insulator was melted and quenched between the faces by the learned potential PET-MAD, with every mass set to 25 u, under restraints that keep the channel whole, its back bonds free of anions, the anions apart and the film unpolarised. Then r²SCAN relaxed it for up to about eight steps at one k-point, with the channel's inner planes held, and lined up the two sides by the potentials at their atoms. The insulator's edges are medians over 6 cells of the glass alone, which PET-MAD quenched and r²SCAN relaxed. They are from PBE0 with 1/ε∞ of exact exchange, in one snapshot of PET-MAD's zero-point and 300 K vibrations. The channel's edges are HSE06's at r²SCAN's lattice, with the valence edge raised as spin–orbit coupling raises r²SCAN's. The code is our DFT code, but for the channel's lattice and spin–orbit shift and the glass's ε∞, which are VASP's. The optical permittivity is from r²SCAN in VASP.", "check_against_measurements": {"summary": "This method failed its check, against internal photoemission from one group on 12 channels and photoemission from seven groups on silicon. Between channels, a change in the insulator's conduction edge over the channel's valence edge was 0.68 eV off (root mean square), where 0.5 was allowed and predicting no change gives 0.70. A change of insulator was 0.69 eV off for electrons, against 0.64, and 0.87 for holes, against 0.92. Without silica, both were about twice as far off as predicting no change. Against internal photoemission, the conduction edges of insulators other than silica lay 0.5 eV too low on silicon, on average, and 0.5 eV too high on germanium. Barriers for holes were 0.7 eV too high on average, and Al₂O₃'s and HfO₂'s on silicon 0.9 to 2.3 eV too high. Nine of the alloy channels weren't compared, SiGe among them. The channel's gap, which the barrier for electrons subtracts, is unchecked, as are the density, the permittivity and the bonds.", "properties": {}}, "known_limit": "Where our DFT code holds a lanthanide's 4f shell in the core, it uses pslibrary's PAW files with an added f projector. That projector was set by agreement with VASP, so a repeat in VASP isn't wholly independent.", "caveats": ["The potential feels no long-range field, and it sets where the ions near the interface end up, and so the interface's dipole. Melting eight pairs again in r²SCAN moved their mean barriers by up to 0.7 eV, and the standard errors leave that out.", "A stack has a gap if r²SCAN gives it over 0.3 eV at its one k-point. The others are averaged in, and the mean is unsound if they are the majority.", "The learned potential treated Dy as Y. DFT has Dy with its 4f shell in the core, so the edges leave out any 4f levels.", "By our own rule, a cell is partly crystallised if its cations' strongest Bragg peak is over half a perfect crystal's. Glassy ones have 0.15 to 0.4 of it, and some lie between.", "The hybrid's gaps of these glasses can miss those of real films by about 2 eV either way. Silica's is 9.9 eV against a measured 8.9 (Afanas'ev and Stesmans, 2000)."], "caution": "Some of these results are doubtful; see the notes after them.", "percent_of_stacks_with_a_gap": 90.0, "channel_gap_ev": 0.019, "values": {"electron_barrier_ev": 2.353, "hole_barrier_ev": 2.746, "insulator_gap_ev": 5.119, "density_g_cm3": 6.159, "optical_permittivity": 4.341}, "standard_errors_of_sampling": {"electron_barrier_ev": 0.125, "hole_barrier_ev": 0.111, "insulator_gap_ev": 0.054, "density_g_cm3": 0.032, "optical_permittivity": 0.018}, "standard_deviation_between_stacks_ev": 0.344, "with_the_glass_edges_from": {"r2scan": {"electron_barrier_ev": 1.632, "hole_barrier_ev": 1.95}, "hse06": {"electron_barrier_ev": 2.134, "hole_barrier_ev": 2.61}, "dielectric_dependent_pbe0_at_rest": {"electron_barrier_ev": 2.435, "hole_barrier_ev": 2.895}}, "partly_crystallised_but_counted_with_the_rest": {"stacks": "0 of 10", "cells_of_the_glass": "0 of 6"}, "definitions": "The barrier for holes is the channel's valence edge less the insulator's, and that for electrons is the insulator's conduction edge less the channel's. By our own rule, the glass's valence edge passes over one filled level for every 20 anions, which in oxides usually puts it 0.2 to 0.7 eV under the highest, and with nitrogen can put it further. Its conduction edge passes over up to as many empty levels that are spread over fewer than ten atoms.", "notes_on_the_results": {"caveats": ["The channel has next to no gap in this calculation, and any that the real one has would lower the barrier for electrons."]}, "run_times": ["r²SCAN and HSE06 on the channel's crystal in our DFT code (8 atoms): 55 s on 16 vCPUs (Intel Xeon).", "melt, quench and vibrations of the glass with PET-MAD, 6 runs (99 atoms): 981 to 2,025 s each on 4 vCPUs (AMD EPYC, Intel Xeon).", "r²SCAN relaxation of the glass in our DFT code, 6 runs (99 atoms): 337 to 877 s each on 16 vCPUs (Intel Xeon).", "levels of the glass in our DFT code, once with HSE06 and twice with dielectric-dependent PBE0, 6 runs (99 atoms): 221 to 530 s each on 16 vCPUs (AMD EPYC, Intel Xeon).", "melt and quench of the insulator on the channel with PET-MAD, 10 runs (236 atoms): 574 to 1,165 s each on 16 vCPUs (AMD EPYC, Intel Xeon).", "r²SCAN relaxation of the stack in our DFT code, 10 runs (236 atoms): 508 to 1,145 s each on 16 vCPUs (Intel Xeon)."]}